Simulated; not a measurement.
{"formula": "La3PSe2", "space_group": "C2/m", "property": "optical response and colour of a metal", "method": {"name": "r²SCAN+rVV10", "program": "dft", "known_error": "In our tests on 21 metals, its reflectance near 633 nm missed the measured one by 4 percentage points in the median, but by 19 to 28 in copper, TiN and AuAl₂, and in an earlier test by 38 in VN."}, "notes": ["The spectrum is that of independent particles, without local fields or spin–orbit coupling. The free electrons' damping isn't calculated, but taken as 0.1 eV. The transitions between bands are smeared by 0.1 eV, and their lifetimes, which would smooth peaks and dips, are left out.", "A reflectance is a flat surface's at normal incidence, and the colour is that of its mirror reflection in daylight. They and ε are means over polarisations. The film is free-standing and has that mean ε, and the sunlight is AM1.5G. The sphere is far smaller than the wavelength, and a value for a range is a mean over photon energy. The dip is the lowest clear local minimum from 390 to 750 nm, and its place is only rough.", "r²SCAN+rVV10 misplaces the f levels of La, so the transitions from or to them are unreliable.", "The lowest plasmon is taken as the first energy at which ε₁ rises through zero with an ε₂ under 2, or under 5 if that zero is sharp. The strongest peak of energy loss can lie far higher."], "caution": "The crystal's structure or ground state is in some doubt; see the notes after the results.", "structure": {"cell": {"a": 7.415, "b": 12.847, "c": 7.463, "beta": 109.37}, "sites": [["La", "4i", 0.2639, 0, 0.7628], ["La", "8j", 0.249, 0.3285, 0.762], ["P", "4g", 0, 0.3331, 0], ["Se", "2a", 0, 0, 0], ["Se", "2d", 0, 0.5, 0.5], ["Se", "4h", 0, 0.1642, 0.5]], "relaxed_in": "r²SCAN+rVV10", "starting_structure": "a guess, made by putting other elements into another crystal's structure, and relaxing or resizing it with learned potentials"}, "values": {"unscreened_plasma_energy_of_free_electrons_eV": 4.03, "least_unscreened_plasma_energy_over_polarisations_eV": 3.78, "polarisation_of_plasmon_and_onset": "none, as they are those of the mean ε", "lowest_plasmon_eV": 1.72, "interband_onset_eV": null, "width_of_clear_window_above_plasmon_eV": 0.02, "reflectance_percent": {"450 nm": 24, "550 nm": 14, "633 nm": 7, "650 nm": 7}, "permittivity_at_633_nm": {"ε1": 2.1, "ε2": 1.4}, "dip_in_reflectance": {"wavelength_nm": 660, "reflectance_percent": 7}, "interband_ε2": {"0.5 eV": 33, "0.75 eV": 6.3, "1 eV": 2.3, "1.25 eV": 1.3, "1.5 eV": 0.86, "2 eV": 1.2, "3 eV": 4.2, "5 eV": 6.5}, "colour_CIELAB": {"L*": 44, "a*": -6, "b*": -19, "C*": 20}, "sunlight_absorbed_by_an_opaque_piece_percent": 53, "daylight_through_a_10_nm_film_percent": 80, "width_of_hyperbolic_range_eV": 0.0, "absorption_of_a_small_sphere_in_water_um2_per_um3": {"400 to 700 nm": 11, "700 to 1350 nm": 29}, "mean_interband_ε2_from_800_to_2500_nm": 5.5}, "ground_state": {"method": "r²SCAN+rVV10", "program": "dft", "energy_above_hull_meV_per_atom": 0, "magnetic_order": "none"}, "notes_on_the_results": {"notes": ["The free electrons' plasma energy is 4.03 eV (4.2 along b, 4.1 at 5° from a and 3.8 nearly perpendicular to the ab plane). With the transitions between bands, the lowest plasmon lies at 1.72 eV, where the mean ε₁ rises through zero and ε₂, with the free electrons' part, is 1.3.", "Up to 8 eV, the mean ε₂ of the transitions between bands has local peaks of 4.8 at 2.8 eV, 8.5 at 4.4 eV and 8.8 at 5.5 eV. It is already over 1 at 0.3 eV, the lowest energy that is looked at, so no onset is given. But it falls under 1 higher up. Counting only energies below 5 eV, it stays there longest from 1.38 eV, and that stretch ends at 1.75 eV. It stays under 1 from the plasmon up to 1.75 eV, which is a clear window of 0.02 eV, less than the transitions are smeared by.", "Between 0.5 and 5 eV, a small sphere of it in water absorbs with its most prominent peak at 1.48 eV, where its cross-section for each volume is 118 μm² per μm³ and ε is −3.5 + 1.2i. The sphere's plasmon needs ε₁ near −3.5 and a small ε₂.", "From 6.73 eV to 6.90 eV, ε₁ is negative for one polarisation and positive for another. But to count as hyperbolic it has to be larger in size than ε₂ in both, and no such range is 0.05 eV wide. Within that stretch it comes nearest at 6.85 eV, where ε is −0.44 + 7.9i along b and 0.48 + 8.5i perpendicular to the ab plane.", "The remaining notes are on the crystal's structure and ground state.", "Learned potentials relaxed some other structures of this formula and put them higher, and DFT didn't calculate them, so one may still be lower."]}, "run_times": {"this_property": ["r²SCAN+rVV10 single point with independent-particle optics (12 atoms, 192 k-points, 237 bands, k·p interpolation between the k-points): 1.9 min on 16 vCPUs (AMD EPYC)."]}}